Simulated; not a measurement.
{"formula": "Ba3TiS5", "space_group": "I4/mcm", "property": "relaxed structure and formation energy", "method": {"name": "r²SCAN+rVV10", "program": "dft", "known_error": "On compounds with a large volume per atom in our tests, it missed measured formation enthalpies by 0.06 eV per atom and volumes by 1.7% on average. Its competing phases and elements may have used any of our builds. Put on one zero, their energies agreed within 0.13 meV per atom in nine of ten, but about one magnetic run in fifty ended in another state."}, "notes": ["A learned potential took the relaxation's first steps, and DFT finished it. No distortion of lower symmetry was looked for, except any that an order of spins or orbitals brings, so the crystal may be unstable against one.", "The hull is built from a list of measured and predicted phases of these elements, in the same method. Most of those were relaxed by a learned potential and then loosely by DFT, which in a few left the potential's cell as it was.", "In our tests the cohesive energies of 22 transition metals missed by 0.4 eV per atom on average, and a compound carries its elements' errors in proportion.", "A label such as Ba1 counts that element's sites, in the structure's order.", "The formation energy is relative to bcc Ba, ω-Ti (lower in r²SCAN+rVV10 than its usual form) and orthorhombic S₈.", "Our list of phases has no other structure of this formula, so none was compared.", "The gap in r²SCAN+rVV10 is typically 20 to 30% too narrow, by our tests."], "values": {"formation_energy_eV_per_atom": -2.221, "energy_above_hull_meV_per_atom": 0, "cohesive_energy_eV_per_atom": 5.22, "band_gap_eV": 1.65, "gap_is_direct": true, "least_direct_gap_eV": 1.65, "density_g_per_cm3": 4.19, "volume_Å3_per_atom": 27.32, "magnetic_order": "none", "dimensions_of_bonding": 3, "is_polar": false, "nearest_neighbours_Å": {"Ti–S": 2.24, "Ba–S": 3.09}, "neighbours": {"Ba1": "10 S (2 at 3.47 and 8 at 3.49 Å)", "Ba2": "8 S (2 at 3.09, 2 at 3.16 and 4 at 3.36 Å)", "Ti": "4 S at 2.24 Å [TiS₄ tetrahedron, angles 105 to 112°]", "S1": "6 Ba (4 at 3.16 and 2 at 3.47 Å)", "S2": "1 Ti at 2.24 Å and 5 Ba (1 at 3.09, 2 at 3.36 and 2 at 3.49 Å)"}, "shortest_distances_of_other_pairs_Å": {"Ba–Ba": 3.84, "Ba–Ti": 3.96}, "lowest_mixture_of_other_formulas": [{"formula": "Ba2TiS4", "space_group": "Pnma", "share_of_atoms": 0.778, "formation_energy_eV_per_atom": -2.139, "structure_is_from": "the Materials Project"}, {"formula": "BaS", "space_group": "Fm-3m", "share_of_atoms": 0.222, "formation_energy_eV_per_atom": -2.448, "structure_is_from": "the Materials Project"}], "energy_above_that_mixture_meV_per_atom": -13}, "measured": ["Measured at an unlisted temperature: a = 8.465 Å and c = 13.767 Å (Onoda and Saeki, Materials Research Bulletin 24, 1337, 1989; COD 1530517). The relaxed volume is 0.3% smaller. In the measured cell, the relaxed fractional coordinates put every atom within 0.02 Å of its measured place.", "Measured: volume 27.40 Å³/atom (diffraction)."], "structure": {"cell": {"a": 8.421, "c": 13.869}, "sites": [["Ba", "4a", 0, 0, 0.25], ["Ba", "8h", 0.1612, 0.6612, 0], ["Ti", "4b", 0, 0.5, 0.25], ["S", "4c", 0, 0, 0], ["S", "16l", 0.1492, 0.6492, 0.3478]], "relaxed_in": "r²SCAN+rVV10", "before_relaxation": {"source": "a measured one from the Crystallography Open Database", "space_group": "I4/mcm", "cell": {"a": 8.465, "c": 13.767}, "sites": [["Ba", "4a", 0, 0, 0.25], ["Ba", "8h", 0.1629, 0.6629, 0], ["Ti", "4b", 0, 0.5, 0.25], ["S", "4c", 0, 0, 0], ["S", "16l", 0.1487, 0.6487, 0.3482]]}}, "notes_on_the_results": {"notes": ["Through its 10 S, Ba1 shares faces with 8 Ba, edges with 4 Ba and 4 Ti, and corners with 10 Ba. Through its 8 S, Ba2 shares faces with 9 Ba, edges with 2 Ti, and corners with 6 Ba and 2 Ti. Through its 4 S, Ti shares edges with 8 Ba, and corners with 4 Ba.", "The relaxed crystal is itself among the listed phases, one from the Materials Project, and the Materials Project or the COD lists a sample in its space group.", "No moments survive from a start with parallel spins.", "The band gap is direct, at the zone-boundary point k = (0, 0, 1). Here k is in the reciprocal axes of the conventional cell."]}, "run_times": {"relaxation_and_ground_state": ["r²SCAN+rVV10 single point, 2 runs (18 atoms): 9 s (3×3×3 k-mesh, spin-polarised) and 14 s (75 k-points) on 4 vCPUs (AMD EPYC).", "r²SCAN+rVV10 relaxation (18 atoms, 3×3×3 k-mesh, 5 steps): 7 s on 16 vCPUs (AMD EPYC).", "r²SCAN+rVV10 single point with band energies, 2 runs (18 atoms, 3×3×3 k-mesh): 6 s (bands at 17 k-points) and 10 s (bands at 38 k-points) on 16 vCPUs (AMD EPYC).", "Together these used 7.7 vCPU-minutes."]}}